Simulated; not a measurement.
{"material": "amorphous SiO₂/largely crystalline HfO₂ with an oxide layer of 75% Mo and 25% V", "family": "dipole layers between amorphous silica and largely crystalline hafnia", "design": {"dopant": "V", "codopant": "Mo", "share": 75}, "added_cations_1e14_per_cm2": {"Mo": 5.44, "V": 1.81}, "method": "Learned potentials made this structure. NEP89 quenched the two films, and PET-MAD relaxed them, and then, with every mass set to 25 u, melted the middle of the stack at 5000 K, held it at 3200 K for 4.5 ps, cooled it to 1400 K in 9 ps and then to 100 K, and relaxed it. r²SCAN at 500 eV (PAW, Γ point, dipole correction) then relaxed it for up to 12 steps, towards 0.12 eV/Å. Atoms tagged 0 stayed where the potentials put them, and those tagged 2 moved as one body. The undoped stacks' and crystalline oxides' values were calculated beforehand in the DFT code, with the same PAW files. A threshold shift is the vacuum step of a blank, which is the same stack with a layer of HfO₂, less this stack's.", "check_against_measurements": "This method missed its check: for six elements, differences between mean shifts were 0.32 V off, where 0.25 was allowed and predicting no change gives 0.44. That supports a large change's direction, and not its size. The other quantities are unchecked. No measured shift was compared for Mo. No measured shift was compared for V.", "limits": "There is no silicon channel, gate metal or fixed charge, and the layer was put at the interface by hand. The potentials have no explicit long-range electrostatics. PET-MAD's energies favour large dipoles more than r²SCAN's do, so it probably exaggerates differences between layers. The slab's free faces can set its gap. The melt's height is fixed by an assumed volume for each oxide, which the added thickness mostly repeats.", "note": "This is one small glass. Its step scatters from glass to glass by 0.6 to 1.2 V, depending on the layer, so only the mean of many is a prediction. A state's shares are as the DFT code divides it among the atoms, and another division would give other shares.", "zero_of_the_shifts": "The blank only adds HfO₂ to HfO₂, which should shift nothing, yet its vacuum step lies 0.26 ± 0.05 V from that of the stack with no layer, for an unknown cause. So the zero of these shifts is unsure by about that much, and those from the blank were mostly more negative than the measured ones. This layer's mean shift is negative from the blank and positive from the stack with no layer, so the calculation doesn't show which way it moves a threshold.", "threshold_shift_of_all_cells_V": {"mean": -0.216, "standard_error": 0.086, "cells": 121, "mean_from_the_stack_with_no_layer": 0.033}, "r2SCAN": {"vacuum_step_hafnia_less_silica_eV": -2.087, "slab_gap_eV": 2.132, "highest_filled_state_shares": {"Si": 0.04, "O": 0.96, "Hf": 0.0, "Mo": 0.0, "V": 0.0}, "lowest_empty_state_shares": {"Si": 0.01, "O": 0.3, "Hf": 0.02, "Mo": 0.33, "V": 0.34}, "threshold_shift_V": 0.547, "largest_force_left_eV_per_angstrom": 0.068, "dopants": {"Mo": {"effective_coordination_number": 4.08, "oxygen_bond_angstrom": 1.792, "share_of_its_oxygens_on_Si": 0.28, "share_of_its_oxygens_on_Hf": 0.36}, "V": {"effective_coordination_number": 3.9, "oxygen_bond_angstrom": 1.723, "share_of_its_oxygens_on_Si": 0.12, "share_of_its_oxygens_on_Hf": 0.38}}, "Si_O_Si_bridges": 45, "oxygens_on_one_Si": 7, "O_O_bonds": 0}, "structure_from_the_learned_potentials": {"cell_angstrom": [10.5, 10.5, 31.0], "elements": "Si O Si O O O O Si Si Si O Si Si O O O O O Si O O O Si Si O O Si O O Si Si O Si O O O O O Si O O Si O O O O O Si Si O O O O Si Si O O O O O O Si Si O O O O Si O Si O O O Hf Hf O Hf Hf O Hf Hf O O O O O O O O O Hf Hf Hf O O O O O O O Hf Hf Hf Hf O O O O Hf O O O Hf O O Hf O O O O O Hf O O O O O Hf O O O O Hf O Hf Hf Hf Hf O O O O O Hf O O O Mo O V Mo O O O O O O O Mo O Mo Mo O V O O O O O O O O O O Mo", "tags": "1111100100001101100111010101011000010011100001010010110000011100101110112221112112112111112221111212111212121111121222121121221211121111121112211111111111111111111111111111111", "positions_angstrom": [[6.748, 6.134, 9.904], [7.289, 4.467, 15.059], [1.647, 4.251, 10.589], [3.141, 0.771, 12.259], [7.19, 10.358, 9.915], [4.228, 0.771, 6.081], [3.615, 0.023, 8.436], [10.009, 6.161, 10.145], [8.544, 1.323, 6.197], [1.654, 8.799, 6.701], [7.317, 7.693, 6.178], [6.32, 3.353, 6.233], [6.453, 4.834, 13.691], [6.802, 4.433, 9.839], [10.498, 6.438, 8.622], [5.069, 6.278, 9.88], [8.442, 5.939, 10.637], [3.289, 8.769, 6.532], [4.272, 9.977, 7.051], [6.842, 7.726, 10.428], [0.451, 1.495, 12.132], [9.043, 7.964, 13.787], [1.027, 1.058, 5.912], [5.874, 3.246, 9.276], [3.034, 5.487, 8.098], [6.044, 2.111, 10.416], [7.544, 6.204, 6.821], [5.667, 9.786, 17.164], [8.376, 9.32, 8.061], [4.555, 0.021, 12.505], [6.621, 2.176, 11.929], [3.107, 3.1, 7.207], [0.102, 6.146, 7.043], [7.594, 2.522, 5.648], [7.888, 10.376, 5.781], [8.231, 1.925, 11.885], [9.104, 5.886, 6.514], [1.35, 9.315, 8.243], [1.938, 1.522, 11.515], [9.6, 0.384, 10.197], [1.45, 3.634, 9.098], [2.081, 4.222, 7.742], [1.308, 1.248, 7.518], [0.946, 4.78, 6.735], [2.177, 1.953, 5.134], [2.237, 3.106, 11.542], [8.712, 1.345, 7.841], [6.537, 9.212, 10.878], [7.343, 9.203, 6.781], [6.665, 4.953, 6.241], [5.762, 1.082, 12.771], [1.139, 9.95, 5.654], [4.987, 9.619, 11.219], [3.869, 5.328, 9.501], [8.544, 0.18, 8.965], [5.803, 9.532, 7.173], [6.145, 2.661, 7.712], [0.892, 7.412, 6.393], [7.179, 6.339, 8.4], [6.366, 3.581, 12.7], [2.715, 5.46, 10.637], [9.498, 0.917, 11.766], [2.012, 0.276, 8.629], [4.918, 3.121, 5.396], [0.178, 4.854, 10.837], [10.025, 1.533, 5.552], [1.803, 0.848, 10.074], [8.228, 9.399, 13.557], [4.356, 3.775, 9.427], [3.613, 2.255, 5.907], [5.007, 5.451, 14.052], [7.202, 9.196, 12.368], [2.04, 9.612, 24.017], [9.046, 7.941, 25.147], [0.307, 5.504, 23.539], [1.693, 5.465, 19.472], [8.975, 2.607, 22.908], [10.028, 8.526, 18.396], [9.055, 4.515, 24.044], [9.332, 1.432, 19.077], [3.633, 9.486, 18.884], [7.296, 6.696, 25.275], [3.957, 7.46, 18.131], [7.383, 1.023, 22.705], [5.544, 1.549, 24.721], [0.479, 2.711, 18.881], [7.377, 5.939, 17.98], [7.795, 1.708, 15.014], [3.779, 6.172, 21.585], [5.587, 1.76, 21.021], [3.787, 0.214, 24.554], [7.288, 0.213, 24.566], [5.543, 7.95, 25.14], [3.919, 3.423, 19.241], [0.277, 3.556, 22.626], [3.86, 3.532, 22.625], [9.214, 4.912, 19.694], [3.798, 9.136, 25.857], [0.364, 7.253, 17.18], [9.046, 1.545, 24.737], [1.982, 10.136, 21.75], [0.374, 3.964, 20.49], [6.853, 0.114, 20.816], [3.806, 5.508, 23.537], [9.341, 2.483, 20.883], [2.045, 1.549, 24.719], [5.835, 6.696, 19.597], [2.035, 7.042, 23.34], [2.482, 2.12, 19.058], [3.458, 0.845, 22.657], [9.849, 5.398, 13.401], [7.239, 6.131, 21.528], [2.11, 2.658, 23.004], [5.557, 4.522, 24.034], [10.318, 10.46, 18.25], [0.285, 0.211, 24.564], [5.537, 7.041, 23.335], [3.796, 6.694, 25.278], [4.315, 9.602, 13.842], [0.292, 9.131, 25.866], [4.167, 0.919, 18.583], [2.047, 6.522, 17.838], [7.286, 9.134, 25.866], [1.949, 2.738, 20.961], [2.056, 4.519, 24.036], [0.297, 6.69, 25.284], [7.298, 3.606, 22.539], [7.311, 5.506, 23.537], [0.554, 0.871, 22.668], [0.485, 2.613, 15.047], [2.187, 0.195, 19.874], [5.545, 9.614, 24.005], [5.353, 7.666, 21.286], [7.041, 8.786, 21.834], [5.527, 2.376, 19.001], [9.047, 8.409, 21.609], [5.594, 2.62, 22.905], [2.042, 7.944, 25.146], [5.399, 9.381, 20.0], [10.233, 7.322, 11.311], [9.078, 7.518, 19.885], [9.049, 7.038, 23.339], [9.04, 9.608, 24.02], [1.967, 7.021, 21.027], [3.173, 3.634, 14.45], [8.196, 8.793, 17.525], [4.882, 5.198, 17.189], [9.011, 6.585, 12.608], [6.69, 3.996, 19.722], [5.509, 6.555, 17.715], [3.221, 5.597, 14.659], [0.404, 5.839, 21.589], [9.352, 10.381, 13.008], [1.701, 8.106, 19.23], [6.146, 7.382, 16.272], [2.236, 5.333, 16.175], [7.454, 9.655, 14.935], [0.615, 8.637, 21.672], [2.959, 9.225, 15.131], [2.434, 2.55, 17.066], [7.542, 2.929, 16.128], [2.139, 2.409, 15.339], [1.448, 8.95, 14.476], [6.882, 8.973, 16.469], [8.883, 10.212, 20.618], [2.181, 5.965, 13.413], [2.814, 9.482, 16.924], [8.735, 2.728, 17.432], [3.506, 7.427, 15.262], [3.373, 8.657, 21.221], [7.292, 1.129, 19.104], [2.672, 0.76, 14.961], [6.007, 2.621, 16.962], [7.247, 6.038, 12.915], [7.562, 5.506, 19.712]]}, "structure_after_r2SCAN": {"cell_angstrom": [10.5, 10.5, 31.0], "elements": "Si O Si O O O O Si Si Si O Si Si O O O O O Si O O O Si Si O O Si O O Si Si O Si O O O O O Si O O Si O O O O O Si Si O O O O Si Si O O O O O O Si Si O O O O Si O Si O O O Hf Hf O Hf Hf O Hf Hf O O O O O O O O O Hf Hf Hf O O O O O O O Hf Hf Hf Hf O O O O Hf O O O Hf O O Hf O O O O O Hf O O O O O Hf O O O O Hf O Hf Hf Hf Hf O O O O O Hf O O O Mo O V Mo O O O O O O O Mo O Mo Mo O V O O O O O O O O O O Mo", "tags": "1111100100001101100111010101011000010011100001010010110000011100101110112221112112112111112221111212111212121111121222121121221211121111121112211111111111111111111111111111111", "positions_angstrom": [[6.731, 6.15, 9.9], [7.314, 4.557, 15.034], [1.616, 4.255, 10.582], [3.123, 0.805, 12.259], [7.19, 10.37, 9.918], [4.228, 0.771, 6.081], [3.615, 0.023, 8.436], [10.001, 6.169, 10.141], [8.544, 1.323, 6.197], [1.654, 8.799, 6.701], [7.317, 7.693, 6.178], [6.32, 3.353, 6.233], [6.455, 4.878, 13.669], [6.796, 4.446, 9.849], [10.498, 6.438, 8.622], [5.053, 6.277, 9.893], [8.427, 5.996, 10.625], [3.289, 8.769, 6.532], [4.272, 9.977, 7.051], [6.807, 7.752, 10.406], [0.436, 1.479, 12.144], [8.968, 7.976, 13.799], [1.027, 1.058, 5.912], [5.873, 3.257, 9.272], [3.034, 5.487, 8.098], [6.046, 2.128, 10.416], [7.544, 6.204, 6.821], [5.756, 9.895, 17.221], [8.376, 9.32, 8.061], [4.539, 0.057, 12.479], [6.615, 2.202, 11.928], [3.107, 3.1, 7.207], [0.102, 6.146, 7.043], [7.594, 2.522, 5.648], [7.888, 10.376, 5.781], [8.224, 1.947, 11.887], [9.104, 5.886, 6.514], [1.35, 9.315, 8.243], [1.913, 1.533, 11.508], [9.595, 0.396, 10.192], [1.443, 3.637, 9.094], [2.081, 4.222, 7.742], [1.308, 1.248, 7.518], [0.946, 4.78, 6.735], [2.177, 1.953, 5.134], [2.191, 3.119, 11.55], [8.712, 1.345, 7.841], [6.501, 9.231, 10.86], [7.343, 9.203, 6.781], [6.665, 4.953, 6.241], [5.746, 1.11, 12.763], [1.139, 9.95, 5.654], [4.952, 9.656, 11.19], [3.853, 5.328, 9.508], [8.544, 0.18, 8.965], [5.803, 9.532, 7.173], [6.145, 2.661, 7.712], [0.892, 7.412, 6.393], [7.179, 6.339, 8.4], [6.353, 3.596, 12.719], [2.688, 5.46, 10.633], [9.48, 0.927, 11.755], [2.012, 0.276, 8.629], [4.918, 3.121, 5.396], [0.14, 4.841, 10.82], [10.025, 1.533, 5.552], [1.792, 0.855, 10.071], [8.175, 9.411, 13.537], [4.353, 3.78, 9.436], [3.613, 2.255, 5.907], [5.008, 5.494, 14.052], [7.126, 9.196, 12.374], [2.125, 9.744, 24.039], [9.131, 8.073, 25.169], [0.392, 5.636, 23.561], [1.776, 5.608, 19.496], [9.062, 2.734, 22.93], [10.117, 8.659, 18.405], [9.14, 4.647, 24.066], [9.406, 1.584, 19.071], [3.718, 9.624, 18.894], [7.382, 6.828, 25.297], [4.049, 7.59, 18.176], [7.457, 1.156, 22.731], [5.629, 1.681, 24.743], [0.539, 2.857, 18.911], [7.437, 6.066, 17.992], [7.785, 1.799, 14.984], [3.869, 6.307, 21.606], [5.67, 1.892, 21.036], [3.872, 0.345, 24.576], [7.373, 0.345, 24.588], [5.628, 8.081, 25.163], [3.981, 3.547, 19.231], [0.358, 3.695, 22.655], [3.946, 3.659, 22.664], [9.308, 5.047, 19.658], [3.884, 9.267, 25.879], [0.468, 7.398, 17.198], [9.132, 1.677, 24.759], [2.07, 10.272, 21.768], [0.439, 4.102, 20.517], [6.946, 0.253, 20.838], [3.892, 5.64, 23.559], [9.404, 2.63, 20.904], [2.13, 1.681, 24.741], [5.944, 6.845, 19.627], [2.12, 7.174, 23.362], [2.545, 2.248, 19.062], [3.544, 0.973, 22.679], [9.778, 5.398, 13.397], [7.349, 6.24, 21.546], [2.191, 2.793, 23.019], [5.642, 4.654, 24.056], [10.393, 10.601, 18.275], [0.371, 0.343, 24.586], [5.622, 7.173, 23.357], [3.881, 6.826, 25.3], [4.308, 9.653, 13.828], [0.377, 9.263, 25.888], [4.237, 1.055, 18.583], [2.142, 6.657, 17.861], [7.371, 9.266, 25.888], [2.025, 2.875, 20.976], [2.141, 4.651, 24.058], [0.382, 6.822, 25.306], [7.382, 3.734, 22.575], [7.396, 5.637, 23.559], [0.636, 1.01, 22.691], [0.496, 2.694, 14.978], [2.276, 0.326, 19.897], [5.63, 9.746, 24.027], [5.434, 7.812, 21.31], [7.129, 8.915, 21.858], [5.598, 2.513, 19.016], [9.134, 8.544, 21.631], [5.681, 2.745, 22.927], [2.128, 8.076, 25.168], [5.468, 9.528, 20.045], [10.239, 7.303, 11.328], [9.167, 7.663, 19.901], [9.134, 7.17, 23.361], [9.125, 9.74, 24.042], [2.049, 7.153, 21.048], [3.17, 3.717, 14.479], [8.294, 8.904, 17.5], [4.952, 5.316, 17.242], [8.977, 6.606, 12.598], [6.783, 4.123, 19.741], [5.601, 6.672, 17.742], [3.245, 5.698, 14.689], [0.482, 5.978, 21.613], [9.309, 10.363, 12.963], [1.794, 8.25, 19.26], [6.195, 7.504, 16.289], [2.327, 5.42, 16.244], [7.433, 9.748, 14.918], [0.702, 8.77, 21.697], [2.974, 9.319, 15.134], [2.386, 2.619, 17.06], [7.602, 3.026, 16.104], [2.137, 2.48, 15.324], [1.456, 9.016, 14.508], [6.946, 9.085, 16.482], [8.974, 10.349, 20.663], [2.17, 6.038, 13.462], [2.889, 9.574, 16.938], [8.828, 2.808, 17.379], [3.531, 7.513, 15.269], [3.451, 8.789, 21.268], [7.366, 1.258, 19.123], [2.671, 0.824, 14.954], [6.089, 2.742, 16.98], [7.195, 6.067, 12.833], [7.653, 5.636, 19.732]]}, "run_times": ["melt and quench of 2 cells with the learned potential PET-MAD, 64 runs (175 atoms): 3,344 to 6,126 s each on 4 vCPUs (AMD EPYC, Intel Xeon).", "r²SCAN relaxation, 128 runs (175 atoms): 108 to 1,922 s each on 16 vCPUs (AMD EPYC, Intel Xeon).", "HSE06 single point, 3 runs (175 atoms): 608 to 1,364 s each on 16 vCPUs (AMD EPYC, Intel Xeon)."]}